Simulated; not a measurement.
{"formula": "LiBaNpF8", "space_group": "P1", "property": "Mössbauer parameters", "of": {"nucleus": "237Np"}, "method": {"name": "r²SCAN", "program": "dft", "known_error": "In our tests its isomer shifts missed 6 measured ones by 6 mm/s on average, of a range of 92."}, "notes": ["The parameters are for atoms at rest. They are calculated with harder PAW data than usual. Velocities are for the γ ray of 59.54 keV. They are calculated without the U, on the structure and in the magnetic order that r²SCAN+U gave. The coupling is eQVzz, for the ground level's tabulated quadrupole moment Q of +3886 mb (Stone, IAEA, INDC(NDS)-0833, 2021).", "The isomer shift is against NpAl₂, from the density at the nucleus by a straight line that is fitted to the measured shifts of 6 sites. So few sites, of which only one is in a metal, make the known error itself unsure. The one of Np(VI) was missed by 16 mm/s when it was left out of the fit. We haven't compared this nucleus's calculated couplings with measured ones.", "Spin–orbit coupling is left out, which can move the gradients at and beside Np. In our tests it moved some heavy elements' by next to nothing, and Bi's in Bi₂Se₃ by over half.", "The gradients are those of the magnetic state, whose order, uneven filling of the orbitals or slight distortion can give a site a gradient or an asymmetry that the structure's symmetry forbids.", "The remaining notes are on the crystal's structure and ground state.", "The ground state's moments on neptunium are the spins alone, without the orbital moments that spin–orbit coupling brings. The real moments on neptunium, and their order, may be quite different, or they may vanish.", "With spin–orbit coupling a gap in r²SCAN+U is usually too narrow, so it needn't be nearer the real one than the gap without.", "r²SCAN+U can choose the wrong magnetic order, or give one to a crystal that really has none."], "caution": "The crystal's structure or ground state is in some doubt; see the notes after the results.", "values": {"sites": {"Np": {"isomer_shift_mm_per_s": -38, "quadrupole_coupling_mm_per_s": null}}}, "structure": {"cell": {"a": 5.268, "b": 5.589, "c": 6.524, "alpha": 107.86, "beta": 100.02, "gamma": 102.72}, "sites": [["Li", "1a", 0, 0, 0], ["Ba", "1a", 0.7362, 0.2845, 0.4677], ["Np", "1a", 0.3353, 0.5669, 0.0389], ["F", "1a", 0.0013, 0.204, 0.8177], ["F", "1a", 0.0549, 0.6889, 0.8245], ["F", "1a", 0.1074, 0.3825, 0.2285], ["F", "1a", 0.2453, 0.925, 0.2289], ["F", "1a", 0.4165, 0.4456, 0.7104], ["F", "1a", 0.5323, 0.2863, 0.0448], ["F", "1a", 0.611, 0.7124, 0.3782], ["F", "1a", 0.6785, 0.87, 0.0601]], "relaxed_in": "r²SCAN+U (U = 1 eV on Np)", "starting_structure": "a calculated one, made by putting other elements into a structure from the Materials Project or the Crystallography Open Database and relaxing it with the learned potential PET-OMat"}, "ground_state": {"method": "r²SCAN+U", "program": "dft", "energy_above_hull_meV_per_atom": 9, "magnetic_order": "ferromagnetic", "kind_of_order_is_decided_in_this_method": false}, "notes_on_the_results": {"notes": ["At Np the calculation gives a quadrupole coupling eQVzz of ±85.79 mm/s, from Vzz = ±43.8 and η = 0.98, with Vzz in 10²¹ V/m².", "No quadrupole coupling is given as a value, since the f shell may be partly filled, and this calculation can't be relied on for which of its orbitals are filled.", "No hyperfine field is given, since at Np it usually comes mostly from the 5f electrons' orbital moment, which needs spin–orbit coupling.", "The remaining notes are on the crystal's structure and ground state.", "The crystal's relaxation moved far from the starting structure.", "The crystal's relaxation began in space group I-4 with 11 atoms in the primitive cell, and didn't keep that symmetry.", "The magnetic order is undecided, since the lowest states are too close to rank with confidence.", "The electrons with a U may settle in several states, and this is the lowest that a search found in this cell. An order of f orbitals can distort a crystal far more here than it really does."]}, "run_times": {"this_property": ["r²SCAN single point (11 atoms, 60 k-points, spin-polarised): 42 s on 4 vCPUs (Intel Xeon).", "r²SCAN single point (11 atoms, 240 k-points, spin-polarised): 44 s on 16 vCPUs (Intel Xeon).", "r²SCAN single point with electric field gradients (11 atoms, 240 k-points, spin-polarised, 800 eV cutoff): 1.9 min on 16 vCPUs (Intel Xeon).", "Together these used 45 vCPU-minutes."]}}